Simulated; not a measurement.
{"formula": "Zr3NbC4", "space_group": "R-3m", "property": "electric field gradients and quadrupole couplings", "method": {"name": "r²SCAN", "program": "dft", "known_error": "In our tests on 74 crystals, 83 quadrupole couplings of various elements lay typically 10% from the measured ones, and within 25% four times in five, though small ones can be far off."}, "notes": ["The gradients are for atoms at rest. Vzz is the tensor's principal value of largest size. A coupling is the size of eQVzz/h, for the isotope's tabulated quadrupole moment Q (Stone, IAEA, INDC(NDS)-0833, 2021). A site's number counts its element's sites in the structure's order."], "caution": "Some of these results are doubtful; see the notes after them.", "structure": {"cell": {"a": 3.286, "c": 32.248}, "sites": [["Zr", "3a", 0, 0, 0], ["Zr", "6c", 0, 0, 0.2487], ["Nb", "3b", 0, 0, 0.5], ["C", "6c", 0, 0, 0.1277], ["C", "6c", 0, 0, 0.3759]], "relaxed_in": "r²SCAN", "starting_structure": "a calculated one from the Materials Project"}, "values": {"sites": {"Zr1": {"Vzz_1e21_V_per_m2": 0.14, "asymmetry": 0.0, "isotope": "91Zr", "quadrupole_coupling_size_MHz": 0.576, "highest_NQR_line_MHz": 0.173}, "Zr2": {"Vzz_1e21_V_per_m2": 0.69, "asymmetry": 0.0, "isotope": "91Zr", "quadrupole_coupling_size_MHz": 2.94, "highest_NQR_line_MHz": 0.881}, "Nb": {"Vzz_1e21_V_per_m2": -2.97, "asymmetry": 0.0, "Vzz_axis": "along c", "isotope": "93Nb", "quadrupole_coupling_size_MHz": 23.0, "highest_NQR_line_MHz": 3.83}, "C1": {"Vzz_1e21_V_per_m2": -0.24, "asymmetry": 0.0}, "C2": {"Vzz_1e21_V_per_m2": 0.08, "asymmetry": 0.0}}}, "ground_state": {"method": "r²SCAN", "program": "dft", "energy_above_hull_meV_per_atom": 7, "magnetic_order": "none"}, "notes_on_the_results": {"notes": ["By Löwdin's projections, Nb's d orbitals hold 3.83 electrons, and dxy + dx²−y² − (dxz + dyz)/2 − dz² is −0.07, with z along the axis of Vzz. These counts move charge from anions to cations, so they compare only between sites with like neighbours, and to about 0.03 electron. A positive imbalance makes Vzz more positive, but uneven p orbitals, which aren't counted, often outweigh it.", "At Zr1, Zr2, C1 and C2, a coarser mesh of k-points may change the gradient by up to a quarter, or by 0.04 × 10²¹ V/m² where it is small."]}, "run_times": {"this_property": ["r²SCAN single point with electric field gradients (8 atoms, 4,563 k-points): 8 s on 16 vCPUs (AMD EPYC).", "r²SCAN single point with electric field gradients (8 atoms, 2,000 k-points): 11 s on 4 vCPUs (AMD EPYC).", "r²SCAN single point (8 atoms, 1,024 k-points): 10 s on 4 vCPUs (AMD EPYC).", "Together these used 3.5 vCPU-minutes."]}}